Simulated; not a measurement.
{"formula": "Y2CuS4", "space_group": "P2_1/c", "property": "refractive index and optical absorption", "method": {"name": "r²SCAN by independent particles, moved to HSE06's gap, without excitons, local fields, phonons or spin–orbit coupling", "program": "dft", "known_error": "In our tests on 54 crystals with direct gaps over 1.2 eV, it missed the refractive index measured below the gap by 3% on average, while Abbe numbers were about a quarter too high, and absorption near the edge was often only half the measured."}, "notes": ["Local fields, which are strong in a molecule or a molecular ion, would lower the index most along its bonds, and can halve the birefringence.", "The onsets share the error of HSE06's gap. In our tests on 80 compounds of Cu or Ag, HSE06 missed the measured gap by 0.35 eV on average, and was usually too narrow.", "Coordinates of k are in the reciprocal axes of the conventional cell.", "The remaining notes are on the crystal's structure and ground state.", "r²SCAN puts Cu's and Ag's filled d levels too high, so such a compound's gap is typically 0.6 to 1.1 eV too narrow, and can close."], "caution": "The crystal's structure or ground state is in some doubt; see the notes after the results.", "structure": {"cell": {"a": 7.491, "b": 7.119, "c": 10.806, "beta": 105.92}, "sites": [["Y", "4e", 0.043, 0.1312, 0.3271], ["Y", "4e", 0.4335, 0.1891, 0.133], ["Cu", "4e", 0.2104, 0.6636, 0.5021], ["S", "4e", 0.0623, 0.2025, 0.5933], ["S", "4e", 0.2578, 0.6122, 0.7147], ["S", "4e", 0.2921, 0.0654, 0.8819], ["S", "4e", 0.3775, 0.5381, 0.0244]], "relaxed_in": "r²SCAN", "starting_structure": "a guess, made by putting other elements into another crystal's structure, and relaxing or resizing it with learned potentials"}, "values": {"refractive_index_at_long_wavelengths": 2.72, "electronic_permittivity": 7.42, "refractive_index_at_589_nm": 2.96, "refractive_index_at_589_nm_by_polarisation": {"perpendicular to the ab plane": 2.89, "along b": 2.99, "along a": 3.0}, "birefringence_at_long_wavelengths": 0.096, "birefringence_at_589_nm": 0.111, "abbe_number": 7.8, "onset_of_direct_absorption_at_1_per_μm_eV": 2.76, "onset_above_band_gap_eV": 0.07, "onset_of_direct_absorption_at_10_per_μm_eV": 3.04, "direct_absorption_at_589_nm_per_μm": 0, "efficiency_of_an_ideal_solar_cell_0.5_μm_thick_by_direct_absorption_percent": 7.4}, "ground_state": {"method": "r²SCAN", "program": "dft", "energy_above_hull_meV_per_atom": 60, "magnetic_order": "none"}, "notes_on_the_results": {"notes": ["Every transition is moved up by 0.74 eV, which makes the least direct gap 2.76 eV, as in HSE06. The band gap in HSE06 is 2.69 eV, and without phonons nothing is absorbed between the two.", "The transition across r²SCAN's least direct gap, at a point near k = (0.46, 0, −0.36), is weak: its Kane energy 2|p|²/m is 0.47 eV, as a mean over polarisations. That is summed over the 2 transitions within about 0.03 eV of the lowest. The first transition at that point whose mean Kane energy is 1 eV or more lies 0.50 eV higher.", "Some polarisation reaches 1 per μm at 2.76 eV, and at 2.94 eV all of them do, a spread of 0.17 eV. The first polarisation lies at 36° from c and the last at 31° from a, 78° apart.", "Up to 10 eV, the mean ε₂, smoothed by 0.1 eV, has peaks of 8.6 at 5.4 eV and 8.5 at 6.8 eV.", "Sunlight (AM1.5G) offers 4.1 mA/cm² above the band gap of 2.69 eV, of which a film 500 nm thick on a mirror, with no reflection at its front, absorbs 3.4 by direct transitions. With only the radiative loss of a perfect absorber with that gap, a film's efficiency would be 7.4%.", "The remaining notes are on the crystal's structure and ground state.", "The crystal's relaxation moved far from the starting structure."]}, "run_times": {"this_property": ["HSE06 single point with band energies (28 atoms, 18 k-points, bands at 10 k-points): 59 s on 16 vCPUs (AMD EPYC).", "r²SCAN single point with independent-particle optics (28 atoms, 36 k-points, 18-point k-mesh for the optics, 277 bands, k·p interpolation between the k-points): 42 s on 16 vCPUs (AMD EPYC).", "r²SCAN single point with independent-particle optics (28 atoms, 36 k-points, 1 k-point for the optics, 85 empty bands): 20 s on 16 vCPUs (AMD EPYC).", "Together these used 32 vCPU-minutes."]}}